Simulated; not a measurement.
{"formula": "Ba3Sr4Ca", "space_group": "Immm", "property": "Bader charges", "method": {"name": "r²SCAN, with Bader's analysis of the density", "program": "our DFT code", "known_error": "In our tests on over 100 crystals, our DFT code's and VASP's mean charges of an element differed by 0.01 e in the median, and by about 0.3 e at most, in perchlorates, where our DFT code's match a calculation with all the electrons."}, "notes": ["Sites are numbered by element in the order of the structure's list, and are given only where an element's atoms differ by 0.05 e or more.", "A Bader charge is not an oxidation state: in a salt it's usually smaller, and in an alloy it also counts how the atoms share the space.", "Our own script averages the atoms' charges, and gives any maximum of the density on a bond between two like atoms of a non-metal or metalloid to those atoms."], "caution": "Some of these results are doubtful; see the notes after them.", "values": {"mean_charges_e": null}, "structure": {"cell": {"a": 4.885, "b": 6.902, "c": 27.792}, "sites": [["Ba", "2a", 0, 0, 0], ["Ba", "4j", 0.5, 0, 0.3787], ["Sr", "4i", 0, 0, 0.2508], ["Sr", "4j", 0.5, 0, 0.128], ["Ca", "2c", 0.5, 0.5, 0]], "relaxed_in": "r²SCAN", "starting_structure": "a calculated one from the Alexandria database"}, "ground_state": {"method": "r²SCAN", "program": "our DFT code", "energy_above_hull_meV_per_atom": 6, "magnetic_order": "ferromagnetic", "kind_of_order_is_decided_in_this_method": false}, "notes_on_the_results": {"notes": ["A run for this analysis departs from the ground state's: the energy differs by over 25 meV per atom and a moment differs by 0.30 μB. So one of the two isn't converged, or they are in different states. For that reason its figures, which follow, don't count as the crystal's values.", "Bader charges, in e, as each element's mean: Ba +0.53, Sr −0.14 and Ca −1.03.", "Where an element's atoms differ, their charges by site are: Ba1 +0.63, Ba2 +0.48, Sr1 −0.04 and Sr2 −0.25.", "The atoms' regions have mean volumes, in Å³, of: Ba 49.8, Sr 60.9 and Ca 75.4.", "The remaining notes are on the crystal's structure and ground state.", "The magnetic order is undecided, since no order with opposed spins was tried. DFT often gives a metal weak moments that the real one lacks, so this one's may not be real."]}, "run_times": {"this_property": ["Our DFT code, r²SCAN single point with Bader charges (8 atoms, 240 k-points, spin-polarised): 2.7 min on 16 vCPUs (AMD EPYC)."]}}